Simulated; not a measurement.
{"formula": "CrZn5", "space_group": "Cmmm", "property": "relaxed structure and formation energy", "method": {"name": "r²SCAN", "program": "dft", "known_error": "On magnetic metals in our tests, it missed measured formation enthalpies by 0.08 eV per atom and volumes by 2% on average. Its competing phases and elements may have used any of our builds. Put on one zero, their energies agreed within 0.13 meV per atom in nine of ten, but about one magnetic run in fifty ended in another state."}, "notes": ["A learned potential took the relaxation's first steps, and DFT finished it. No distortion of lower symmetry was looked for, except any that an order of spins or orbitals brings, so the crystal may be unstable against one.", "The hull is built from a list of measured and predicted phases of these elements, in the same method. Most of those were relaxed by a learned potential and then loosely by DFT, which in a few left the potential's cell as it was.", "In our tests the cohesive energies of 22 transition metals missed by 0.4 eV per atom on average, and a compound carries its elements' errors in proportion.", "The states at the Fermi level are averaged over about 0.1 eV.", "A label such as Zn1 counts that element's sites, in the structure's order.", "The formation energy is relative to antiferromagnetic bcc Cr and hcp Zn.", "Our list of phases has no other structure of this formula, so none was compared.", "r²SCAN puts the magnetic metals Cr, Fe and Co too low in energy beside many of their compounds, so one that has been made can seem unstable, most of all where that element is among its competing phases. In our tests, the formation energies of CoSb, Co₂P, Zr₂Co, HfCo₂, FeGe, FeSi and Cr₃Si lay about 0.1 to 0.2 eV per atom above measured ones, but those of Pt's alloys with Cr or Fe (CrPt₃, FePt, FePt₃ and Fe₃Pt) lay about as far below.", "A non-collinear magnetic order, of which none was calculated, may be lower.", "r²SCAN can give a metal moments that are too large, or that the real one lacks, and can choose the wrong order."], "caution": "Some of these results are doubtful; see the notes after them.", "structure": {"cell": {"a": 3.792, "b": 11.47, "c": 3.911}, "sites": [["Cr", "2a", 0, 0, 0], ["Zn", "2c", 0.5, 0, 0.5], ["Zn", "4i", 0, 0.3291, 0], ["Zn", "4j", 0, 0.1638, 0.5]], "relaxed_in": "r²SCAN", "before_relaxation": {"source": "a calculated one from the Alexandria database", "space_group": "Cmmm", "cell": {"a": 3.881, "b": 11.389, "c": 3.968}, "sites": [["Cr", "2a", 0, 0, 0], ["Zn", "2c", 0.5, 0, 0.5], ["Zn", "4i", 0, 0.3316, 0], ["Zn", "4j", 0, 0.1638, 0.5]]}}, "values": {"formation_energy_eV_per_atom": -0.004, "energy_above_hull_meV_per_atom": 53, "cohesive_energy_eV_per_atom": 1.81, "band_gap_eV": 0.0, "states_at_fermi_level_per_eV_per_atom": 0.32, "unenhanced_sommerfeld_coefficient_mJ_per_K2_per_mol_of_atoms": 0.75, "density_g_per_cm3": 7.4, "volume_Å3_per_atom": 14.17, "magnetic_order": "antiferromagnetic", "kind_of_order_is_decided_in_this_method": true, "net_moment_μB_per_formula_unit": 0.0, "dimensions_of_bonding": 3, "is_polar": false, "nearest_neighbours_Å": {"Zn–Zn": 2.62, "Cr–Zn": 2.71}, "neighbours": {"Cr": "12 Zn (4 at 2.71, 4 at 2.72 and 4 at 2.73 Å) [cuboctahedron]", "Zn1": "8 Zn (4 at 2.67 and 4 at 2.77 Å) and 4 Cr at 2.72 Å [cuboctahedron]", "Zn2": "10 Zn (2 at 2.62, 6 at 2.72 and 2 at 2.77 Å) and 2 Cr at 2.73 Å [cuboctahedron]", "Zn3": "10 Zn (2 at 2.67, 6 at 2.72 and 2 at 2.74 Å) and 2 Cr at 2.71 Å [cuboctahedron]"}, "shortest_distances_of_other_pairs_Å": {"Cr–Cr": 3.79}, "lowest_mixture_of_other_formulas": [{"formula": "CrZn2", "space_group": "P6_3/mmc", "share_of_atoms": 0.5, "formation_energy_eV_per_atom": -0.114, "structure_is_by_analogy": true}, {"formula": "Zn", "share_of_atoms": 0.5}], "energy_above_that_mixture_meV_per_atom": 53}, "notes_on_the_results": {"notes": ["The relaxed crystal is itself among the listed phases, one from Alexandria.", "In its magnetic order, a distortion strains the crystal by up to 0.9% and shifts atoms by up to 0.01 Å, which is averaged out in the structure that is given."]}, "run_times": {"relaxation_and_ground_state": ["The learned potential PET-OMat, first guess at the structure, which DFT may not use (6 atoms): 6 s on 4 vCPUs (AMD EPYC).", "r²SCAN single point, 6 runs (6 atoms, spin-polarised): from 9 s (120 k-points) to 23 s (972 k-points) on 4 vCPUs (AMD EPYC), summing to 85 s.", "r²SCAN single point, 7 runs (12 atoms, spin-polarised): from 6 s (300 k-points, light settings) to 16 s (528 k-points) on 16 vCPUs (AMD EPYC), summing to 61 s.", "r²SCAN relaxation, 6 runs (spin-polarised): from 12 s (6 atoms, 480 k-points, 6 steps) to 21 s (12 atoms, 528 k-points, 4 steps) on 16 vCPUs (AMD EPYC), summing to 95 s.", "r²SCAN single point with band energies (12 atoms, 528 k-points, bands at 326 k-points, spin-polarised): 24 s on 16 vCPUs (AMD EPYC).", "Together these used 54 vCPU-minutes."]}}